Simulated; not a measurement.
{"formula": "C22H14Cl2O", "space_group": "Pc", "property": "orbital make-up of the electronic states", "method": {"name": "r²SCAN+rVV10, with Löwdin's projections of the states", "program": "our DFT code", "known_error": "In our tests on 61 crystals, our DFT code and VASP agreed within 0.05 eV on a centre and 1 point on a share nine times in ten, but another choice of orbitals often changes a share by 10 to 60% of itself, and typically moves a centre by 0.1 eV, or by 0.3 for an early metal's d and 0.7 for a metal's p."}, "notes": ["Our DFT code projects the states on free atoms' orbitals, made orthogonal by Löwdin's method, and our own script averages over energy, so counts and shares are approximate.", "A shell's centre is the mean energy of the middle 80% of its filled states, over all its element's atoms, and its marks are the means around their 10% and 90% points. Its count includes its share of the bonds, so a formally empty shell has one too.", "Energies are from the valence-band top, and states are counted down to −12 eV. A shell may have gaps between its marks, so its centre is a mean and needn't be a level. Weight in a distant band can pull a mark far out, and the centre too.", "The shares of the highest filled and the lowest empty state are means over any states that are degenerate with them. Those within 0.3 eV can differ, since a flatter band nearby can outweigh that state.", "The rest of the states lies in shells that aren't named, such as most elements' outer s, or in no orbital, as between the atoms.", "The remaining notes are on the crystal's structure and ground state.", "In a crystal of molecules, the gap in r²SCAN+rVV10 was typically 35 to 45% narrower than by G₀W₀ in our tests."], "caution": "Some of these results are doubtful; see the notes after them.", "values": {"filled_shells": {"C 2p": {"electrons_per_atom": 2.7, "centre_eV": -5.19, "lower_mark_eV": -9.6, "upper_mark_eV": -1.4}, "H 1s": {"electrons_per_atom": 0.7, "centre_eV": -6.27, "lower_mark_eV": -10.1, "upper_mark_eV": -3.4}, "O 2p": {"electrons_per_atom": 4.3, "centre_eV": -4.41, "lower_mark_eV": -8.7, "upper_mark_eV": -2.0}, "Cl 3p": {"electrons_per_atom": 5.1, "centre_eV": -3.79, "lower_mark_eV": -7.0, "upper_mark_eV": -2.1}}, "shares_within_0.3_eV_of_the_valence_band_top_percent": {"C 2p": 85, "Cl 3p": 14, "the rest": 1}, "shares_within_0.3_eV_of_the_conduction_band_bottom_percent": {"C 2p": 95, "the rest": 4}, "shares_of_the_highest_filled_state_percent": {"C 2p": 85, "Cl 3p": 13, "the rest": 1}, "shares_of_the_lowest_empty_state_percent": {"C 2p": 96, "the rest": 4}}, "structure": {"cell": {"a": 4.356, "b": 19.764, "c": 9.557, "beta": 95.37}, "sites": [["C", "2a", 0, 0.0376, 0], ["C", "2a", 0.1002, 0.1564, 0.0362], ["C", "2a", 0.1057, 0.2396, 0.6085], ["C", "2a", 0.1317, 0.2915, 0.5081], ["C", "2a", 0.1719, 0.3471, 0.1606], ["C", "2a", 0.1347, 0.0409, 0.8737], ["C", "2a", 0.2277, 0.1608, 0.9073], ["C", "2a", 0.2478, 0.1017, 0.8275], ["C", "2a", 0.3049, 0.2565, 0.7367], ["C", "2a", 0.3476, 0.3422, 0.5689], ["C", "2a", 0.3457, 0.2257, 0.8636], ["C", "2a", 0.4564, 0.4024, 0.5162], ["C", "2a", 0.452, 0.321, 0.7061], ["C", "2a", 0.667, 0.4411, 0.6002], ["C", "2a", 0.6668, 0.3585, 0.7896], ["C", "2a", 0.7692, 0.4184, 0.7342], ["C", "2a", 0.7452, 0.1833, 0.4462], ["C", "2a", 0.7738, 0.2327, 0.3449], ["C", "2a", 0.9041, 0.186, 0.5787], ["C", "2a", 0.9634, 0.2884, 0.3764], ["C", "2a", 0.9694, 0.3452, 0.2749], ["C", "2a", 0.983, 0.0957, 0.0812], ["H", "2a", 0.0854, 0.2016, 0.0998], ["H", "2a", 0.2438, 0.3954, 0.1201], ["H", "2a", 0.1518, -0.0042, 0.8103], ["H", "2a", 0.3237, 0.3046, 0.1474], ["H", "2a", 0.3828, 0.4196, 0.4108], ["H", "2a", 0.3562, 0.1037, 0.7299], ["H", "2a", 0.4824, 0.2535, 0.9459], ["H", "2a", 0.6454, 0.2282, 0.2427], ["H", "2a", 0.7546, 0.4881, 0.5615], ["H", "2a", 0.7516, 0.3429, 0.8947], ["H", "2a", 0.8768, 0.0939, 0.1793], ["H", "2a", 0.8717, 0.1467, 0.6544], ["H", "2a", 0.8982, 0.394, 0.3142], ["H", "2a", 0.9082, 0.0099, 0.5345], ["O", "2a", 0.8496, 0.3322, 0.1328], ["Cl", "2a", 0.5046, 0.1145, 0.4054], ["Cl", "2a", 1.036, 0.4673, 0.8366]], "relaxed_in": "r²SCAN+rVV10", "starting_structure": "a measured one from the Crystallography Open Database"}, "ground_state": {"method": "r²SCAN+rVV10", "program": "our DFT code", "energy_above_hull_meV_per_atom": 233, "magnetic_order": "none"}, "notes_on_the_results": {"notes": ["What a shell has below the lowest energy that is counted, as in the 2s bands of N, O and F, is left out, so its count can be short. That limit may run through a band here, so the marks and centres of H 1s may depend on it.", "The remaining notes are on the crystal's structure and ground state.", "The crystal's relaxation moved far from the starting structure.", "Its volume ends 5% smaller than in the measured structure from which it began. The calculation leaves out thermal and zero-point expansion."]}, "run_times": {"this_property": ["Our DFT code, r²SCAN+rVV10 single point with density of states (78 atoms, 54 k-points, 234-point k-mesh for the density of states): 11 min on 16 vCPUs (Intel Xeon)."]}}